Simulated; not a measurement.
{"formula": "CdGeP2", "space_group": "I-42d", "property": "point defect", "of": {"defect": "Ge on Cd's site"}, "method": {"name": "DD-RSH-CAM supercell at one k-point, with the atoms held where r²SCAN left them after a search in PBEsol, and corrected for its size", "program": "VASP 6.6.1, with our DFT code for the band gap and the permittivities, and pydefect 0.10.1 for the correction", "known_error": "This sort of defect wasn't checked systematically, but donors' levels deeper than 0.1 eV were 0.4 eV from measured ones on average, and anion vacancies' 0.2 eV."}, "notes": ["Charges from +2 to −2 were calculated, in a supercell of 48 atoms whose images lie 10.6 Å apart. There, at one mean-value k-point, away from Γ, VASP relaxed 18 defect structures with PBEsol, and then, with r²SCAN, the best at each charge that the defect held. A relaxation stops, often at its first step in the second functional, once it is predicted to gain under 4 meV more in the first or 8 meV in the second, and that gain is counted. One that runs out of steps may have up to 50 meV left. The size correction (after Kumagai and Oba) uses a static permittivity of 13.2 to 13.3 by axis.", "The remaining notes are on the crystal's structure and ground state.", "The gap in r²SCAN is typically 20 to 30% too narrow, by our tests."], "caution": "Some of these results are doubtful; see the notes after them.", "structure": {"cell": {"a": 5.76, "c": 10.828}, "sites": [["Cd", "4a", 0, 0, 0], ["Ge", "4b", 0, 0, 0.5], ["P", "8d", 0.2834, 0.25, 0.125]], "relaxed_in": "r²SCAN", "starting_structure": "a measured one from the Crystallography Open Database"}, "values": {"host_band_gap_eV": 1.71, "stable_charges": [2, 1, 0], "transition_levels": [{"charges": "+2/+1", "above_valence_band_eV": 0.84, "below_conduction_band_eV": 0.87}, {"charges": "+1/0", "above_valence_band_eV": 1.04, "below_conduction_band_eV": 0.66}]}, "ground_state": {"method": "r²SCAN", "program": "our DFT code", "energy_above_hull_meV_per_atom": 0, "magnetic_order": "none"}, "notes_on_the_results": {"notes": ["VASP then ran DD-RSH-CAM on five of the defect's structures and on the perfect cell, with the atoms held. Those are the states that were stable in r²SCAN or might become so, and the hybrid hasn't tested any other charge. The valence-band top is the perfect cell's highest level, moved by r²SCAN's step from its k-point to the true top, and the gap of 1.7 eV is DD-RSH-CAM's by our DFT code. DD-RSH-CAM's share of exact exchange falls from 100% at short range to 9% at long range, which is the inverse of the crystal's electronic permittivity, and is half way between at 0.4 Å.", "As the Fermi level rises through the gap, the defect's charge goes from +2 to +1, then 0. (+2/+1) lies 0.84 eV above the valence-band top and 0.87 eV below the conduction-band bottom. (+1/0) lies 1.04 eV above the valence-band top and 0.66 eV below the conduction-band bottom. No negative state was found to be stable in the gap (though the crossing (0/−1) lies only 0.19 eV inside the conduction band).", "Counting from the valence-band top, the study from r²SCAN's energies, in HSE06's gap of 1.7 eV, has (+2/+1) at 0.74 eV; (+1/0) at 1.00 eV. That puts (+2/+1) 0.93 eV and (+1/0) 0.67 eV below HSE06's conduction-band bottom.", "At a charge of +2, it has 4 P at 2.42 Å, where Cd had 4 P at 2.56 Å. At a charge of +1, with one unpaired electron and 58% of the atoms' spin on one Ge and two P, it has 4 P at 2.48 Å, where Cd had 4 P at 2.56 Å. At a charge of 0, it has 4 P at 2.48 to 2.53 Å, where Cd had 4 P at 2.56 Å, and lies 0.4 Å off the site.", "Places off the site weren't searched at a charge of +2, and so small an ion may lie lower at one. Only the nearest neighbours are listed, so longer bonds may be left out.", "The charge +1 is stable by only 0.10 eV, which is within this method's error, so it may not be stable at all."]}, "run_times": {"this_property": ["Our DFT code, r²SCAN DFPT permittivity and Born charges with their ground state, 2 runs (8 atoms): 2.7 min (147 k-points, 256-point k-mesh for the field's response in a reduced basis) and 15 min (600 k-points, 1,152-point non-uniform k-mesh for the field's response in a reduced basis) on 16 vCPUs (Intel Xeon).", "Our DFT code, RPA@r²SCAN dielectric matrix at one q-point with its ground state (8 atoms, 4 k-points, 749 empty bands, 150 eV screening cutoff): 12 s on 16 vCPUs (Intel Xeon).", "Our DFT code, DD-RSH-CAM single point (8 atoms, 75 k-points): 20 s on 16 vCPUs (AMD EPYC).", "Our DFT code, DD-RSH-CAM's screened stand-in single point with band energies (8 atoms, 75 k-points, bands at 3 k-points): 85 s on 16 vCPUs (AMD EPYC).", "Our DFT code, r²SCAN single point (8 atoms, 75 k-points): 7 s on 4 vCPUs (Intel Xeon).", "Our DFT code, HSE06 single point with band energies (8 atoms, 75 k-points, bands at 3 k-points): 31 s on 16 vCPUs (AMD EPYC).", "Our DFT code, r²SCAN single point with band energies (8 atoms, 5×5×5 k-mesh, bands at 4 k-points): 11 s on 4 vCPUs (Intel Xeon).", "Our DFT code, r²SCAN DFPT Γ-point phonons, permittivity and Born charges with their ground state (8 atoms, 147 k-points, 256-point k-mesh for the field's response in a reduced basis): 2.2 min on 16 vCPUs (AMD EPYC).", "pydefect, finite-size charge corrections, 21 runs: 1 to 3 s each on 4 vCPUs, summing to 43 s.", "Its runs, timed or not, include those on the perfect crystal, and the semilocal search for the defect's structures."]}}